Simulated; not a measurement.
{"formula": "Cd4ZnS5", "space_group": "R3m", "property": "point defect", "of": {"defect": "Cr on Zn's site"}, "method": {"name": "HSE06 supercell at one k-point, with the atoms held where r²SCAN left them after a search in PBEsol, and corrected for its size", "program": "VASP 6.6.1, with our DFT code for the band gap and the permittivities, and pydefect 0.10.1 for the correction", "known_error": "Twelve levels of V to Ni in five semiconductors, none an oxide or halide, lay 0.2 eV too near the valence band on average and up to 0.75."}, "notes": ["Charges from +4 to −2 were calculated, in a supercell of 70 atoms whose images lie 10.8 Å apart. There, at one mean-value k-point, away from Γ, VASP relaxed 40 defect structures with PBEsol, and then, with r²SCAN, the best at each charge that the defect held. A relaxation stops, often at its first step in the second functional, once it is predicted to gain under 4 meV more in the first or 8 meV in the second, and that gain is counted. One that runs out of steps may have up to 50 meV left. The size correction (after Kumagai and Oba) uses a static permittivity of 8.9 to 9.4 by axis.", "VASP then ran HSE06 on five of the defect's structures and on the perfect cell, with the atoms held. Those are the states that were stable in r²SCAN or might become so, with any other spin that lay lowest in PBEsol but that neither of the two could hold, and the hybrid hasn't tested any other charge. The valence-band top is the perfect cell's highest level, moved by r²SCAN's step from its k-point to the true top, and the gap of 2.2 eV is HSE06's by our DFT code.", "Only the nearest neighbours are listed, so longer bonds may be left out.", "The remaining notes are on the crystal's structure and ground state.", "The gap in r²SCAN is typically 20 to 30% too narrow, by our tests."], "caution": "Some of these results are doubtful; see the notes after them.", "structure": {"cell": {"a": 4.078, "c": 50.371}, "sites": [["Cd", "3a", 0, 0, 0], ["Cd", "3a", 0, 0, 0.1963], ["Cd", "3a", 0, 0, 0.4019], ["Cd", "3a", 0, 0, 0.5981], ["Zn", "3a", 0, 0, 0.7988], ["S", "3a", 0, 0, 0.0503], ["S", "3a", 0, 0, 0.2465], ["S", "3a", 0, 0, 0.4524], ["S", "3a", 0, 0, 0.6484], ["S", "3a", 0, 0, 0.8449]], "relaxed_in": "r²SCAN", "starting_structure": "a calculated one from the Alexandria database"}, "values": {"host_band_gap_eV": 2.2, "stable_charges": [1, 0], "further_charges_may_be_stable": true, "transition_levels": [{"charges": "+1/0", "above_valence_band_eV": 0.61, "below_conduction_band_eV": 1.58}]}, "ground_state": {"method": "r²SCAN", "program": "our DFT code", "energy_above_hull_meV_per_atom": 24, "magnetic_order": "none"}, "notes_on_the_results": {"notes": ["As the Fermi level rises through the gap, the defect's charge goes from +1 to 0. (+1/0) lies 0.61 eV above the valence-band top and 1.58 eV below the conduction-band bottom. No negative state was found to be stable in the gap (though the crossing (0/−1) lies only 0.32 eV inside the conduction band).", "Counting from the valence-band top, the study from r²SCAN's energies, in the same gap, has (+2/+1) at 0.13 eV; (+1/0) at 0.94 eV.", "At a charge of +1, with three unpaired electrons and 91% of the atoms' spin on one Cr, it has 4 S at 2.28 to 2.40 Å, where Zn had 4 S at 2.33 to 2.44 Å. At a charge of 0, with four unpaired electrons and 96% of the atoms' spin on one Cr, it has 4 S at 2.34 to 2.50 Å, where Zn had 4 S at 2.33 to 2.44 Å.", "At a charge of +4 the run of a structure that isn't among the stable ones in r²SCAN didn't finish soundly, and is left out.", "Where Cr has a partly filled d or f shell, its levels are less sure, since its structures and spins come from semilocal functionals, and a hybrid too can misplace such a shell. At a charge of +4 a state with two unpaired electrons lay lowest in PBEsol, but had some of its charge in a band. So the one that was kept, with no unpaired electrons, may be an excited state, and that charge more stable than it seems."]}, "run_times": {"this_property": ["Our DFT code, r²SCAN single point (10 atoms, 49 k-points): 5 s on 4 vCPUs (AMD EPYC 9R45).", "Our DFT code, HSE06 single point (10 atoms, 49 k-points): 45 s on 16 vCPUs (AMD EPYC).", "Our DFT code, r²SCAN single point with band energies (10 atoms, 100 k-points, bands at 4 k-points): 14 s on 4 vCPUs (Intel Xeon 6975P-C).", "Our DFT code, r²SCAN DFPT Γ-point phonons, permittivity and Born charges with their ground state (10 atoms, 100 k-points, further k-points of its own for the field's response): 55 s on 16 vCPUs (AMD EPYC).", "pydefect, finite-size charge corrections, 41 runs: 2 to 3 s each on 4 vCPUs, summing to 98 s.", "Its runs, timed or not, include those on the perfect crystal, and the semilocal search for the defect's structures."]}}